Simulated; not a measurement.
{"formula": "Ba2Sn8Bi", "space_group": "P-1", "property": "electric field gradients and quadrupole couplings", "method": {"name": "r²SCAN", "program": "dft", "known_error": "In our tests on 74 crystals, 83 quadrupole couplings of various elements lay typically 10% from the measured ones, and within 25% four times in five, though small ones can be far off."}, "notes": ["The gradients are for atoms at rest. Vzz is the tensor's principal value of largest size. A coupling is the size of eQVzz/h, for the isotope's tabulated quadrupole moment Q (Stone, IAEA, INDC(NDS)-0833, 2021, and for Bi arXiv:2503.19488). A site's number counts its element's sites in the structure's order. The gradients are calculated with harder PAW data than usual, which can change the gradients at elements other than Bi by about a tenth.", "Spin–orbit coupling is left out, which can move the gradients at and beside Sn and Bi. In our tests it moved some heavy elements' by next to nothing, and Bi's in Bi₂Se₃ by over half.", "The remaining notes are on the crystal's structure and ground state.", "r²SCAN puts grey tin, the reference for Sn, about 0.1 eV per atom too far below white tin, the metal (against the real difference in Mehl et al., arXiv:2010.07168). So a metal's formation energy can be about 0.1 eV too high for each Sn atom, as our fit to measured intermetallics also finds, with a wide scatter. That changes its energy above the hull only where elemental Sn is a competing phase."], "caution": "Some of these results are doubtful; see the notes after them.", "values": {"sites": {"Ba": {"Vzz_1e21_V_per_m2": 3.21, "asymmetry": 0.46, "isotope": "137Ba", "quadrupole_coupling_size_MHz": 18.3, "highest_NQR_line_MHz": 9.48}, "Sn1": {"Vzz_1e21_V_per_m2": 8.68, "asymmetry": 0.77}, "Sn2": {"Vzz_1e21_V_per_m2": -15.1, "asymmetry": 0.32}, "Sn3": {"Vzz_1e21_V_per_m2": 10.8, "asymmetry": 0.62}, "Sn4": {"Vzz_1e21_V_per_m2": -14.9, "asymmetry": 0.99}, "Bi": {"Vzz_1e21_V_per_m2": -68.6, "asymmetry": 0.21, "Vzz_axis": "towards a neighbouring Ba", "isotope": "209Bi", "quadrupole_coupling_size_MHz": 700, "highest_NQR_line_MHz": 116}}}, "structure": {"cell": {"a": 6.755, "b": 6.798, "c": 9.153, "alpha": 70.76, "beta": 76.69, "gamma": 61.29}, "sites": [["Ba", "2i", 0.2464, 0.5703, 0.3475], ["Sn", "2i", 0.0095, 0.7374, 0.758], ["Sn", "2i", 0.2875, 0.9716, 0.5047], ["Sn", "2i", 0.3294, 0.2127, 0.7633], ["Sn", "2i", 0.4405, 0.2989, 0.0297], ["Bi", "1a", 0, 0, 0]], "relaxed_in": "r²SCAN", "starting_structure": "a calculated one from the Alexandria database"}, "ground_state": {"method": "r²SCAN", "program": "dft", "energy_above_hull_meV_per_atom": 105, "magnetic_order": "none"}, "notes_on_the_results": {"notes": ["By Löwdin's projections, Bi's p orbital along the axis of Vzz holds 1.21 electrons, and the two across it 0.94 each on average. These counts move charge from anions to cations, so they compare only between sites with like neighbours, and to about 0.03 electron. In our tests such counts followed large changes of a gradient, but not always those of about 10%.", "At Ba, Sn1, Sn2, Sn3 and Sn4, a coarser mesh of k-points may change the gradient by up to a quarter, or by 0.04 × 10²¹ V/m² where it is small.", "Where the asymmetry is near 1, Vzz's sign and axis say little."]}, "run_times": {"this_property": ["r²SCAN single point with electric field gradients, 2 runs (11 atoms, 800 eV cutoff): 1.9 min (280 k-points) and 4.4 min (600 k-points) on 16 vCPUs (Intel Xeon).", "r²SCAN single point (11 atoms, 280 k-points): 40 s on 16 vCPUs (Intel Xeon).", "Together these used 1.9 vCPU-hours."]}}